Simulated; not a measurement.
{"formula": "CaB2O4", "space_group": "P6_3", "property": "orbital make-up of the electronic states", "method": {"name": "r²SCAN, with Löwdin's projections of the states", "program": "our DFT code", "known_error": "In our tests on 61 crystals, our DFT code and VASP agreed within 0.05 eV on a centre and 1 point on a share nine times in ten, but another choice of orbitals often changes a share by 10 to 60% of itself, and typically moves a centre by 0.1 eV, or by 0.3 for an early metal's d and 0.7 for a metal's p."}, "notes": ["Our DFT code projects the states on free atoms' orbitals, made orthogonal by Löwdin's method, and our own script averages over energy, so counts and shares are approximate.", "A shell's centre is the mean energy of the middle 80% of its filled states, over all its element's atoms, and its marks are the means around their 10% and 90% points. Its count includes its share of the bonds, so a formally empty shell has one too.", "What a shell has below the lowest energy that is counted, as in the 2s bands of N, O and F, is left out, so its count can be short.", "Energies are from the valence-band top, and states are counted down to −12 eV. A shell may have gaps between its marks, so its centre is a mean and needn't be a level. Weight in a distant band can pull a mark far out, and the centre too.", "The shares of the highest filled and the lowest empty state are means over any states that are degenerate with them. Those within 0.3 eV can differ, since a flatter band nearby can outweigh that state.", "The rest of the states lies in shells that aren't named, such as most elements' outer s, or in no orbital, as between the atoms. Most metals' empty p shells aren't projected on, so their neighbours' counts and shares take in part of that weight.", "The empty d shell of Ca is projected on for the shares, and not for the counts.", "The d shell of Ca is wide enough to take in part of the neighbours' states, so its weight in the filled states can be too high.", "The remaining notes are on the crystal's structure and ground state.", "The gap in r²SCAN is typically 20 to 30% too narrow, by our tests."], "caution": "The crystal's structure or ground state is in some doubt; see the notes after the results.", "values": {"filled_shells": {"B 2p": {"electrons_per_atom": 1.1, "centre_eV": -5.61, "lower_mark_eV": -7.7, "upper_mark_eV": -2.6}, "O 2p": {"electrons_per_atom": 5.0, "centre_eV": -2.87, "lower_mark_eV": -7.2, "upper_mark_eV": -0.4}}, "shares_within_0.3_eV_of_the_valence_band_top_percent": {"O 2p": 96, "Ca 3d": 2, "the rest": 2}, "shares_within_0.3_eV_of_the_conduction_band_bottom_percent": {"Ca 3d": 75, "O 2p": 6, "B 2p": 4, "the rest": 15}, "shares_of_the_highest_filled_state_percent": {"O 2p": 97, "Ca 3d": 1, "the rest": 1}, "shares_of_the_lowest_empty_state_percent": {"Ca 3d": 62, "O 2p": 5, "B 2p": 1, "the rest": 32}}, "structure": {"cell": {"a": 8.894, "c": 7.308}, "sites": [["Ca", "2a", 0, 0, 0], ["Ca", "6c", 0.0339, 0.5168, 0.4649], ["B", "2b", "1/3", "2/3", 0.1812], ["B", "2b", "1/3", "2/3", 0.7958], ["B", "6c", 0.1565, 0.8297, 0.7818], ["B", "6c", 0.1573, 0.8311, 0.1653], ["O", "2b", "1/3", "2/3", 0.9896], ["O", "6c", 0.0079, 0.8185, 0.2625], ["O", "6c", 0.0109, 0.7075, 0.6643], ["O", "6c", 0.0992, 0.7769, 0.9734], ["O", "6c", 0.1858, 0.4972, 0.7288], ["O", "6c", 0.2093, 0.716, 0.2562]], "relaxed_in": "r²SCAN", "starting_structure": "a calculated one from the Open Quantum Materials Database"}, "ground_state": {"method": "r²SCAN", "program": "our DFT code", "energy_above_hull_meV_per_atom": 29, "magnetic_order": "none"}, "notes_on_the_results": {"notes": ["The remaining notes are on the crystal's structure and ground state.", "The crystal lies 29 meV per atom above another structure of this formula, a measured one (COD 9009534) in space group Pccn."]}, "run_times": {"this_property": ["Our DFT code, r²SCAN single point with density of states, 2 runs (56 atoms, 4×4×4 k-mesh, 8×8×8 k-mesh for the density of states): 2.4 to 3.7 min each on 16 vCPUs (Intel Xeon).", "Of these, the runs added for the analysis of the shells (methods run: r²SCAN) used 59 vCPU-minutes.", "Of these, the runs added for the analysis of the band edges (methods run: r²SCAN) used 39 vCPU-minutes.", "A calculation may also rest on runs that weren't added for it."]}}